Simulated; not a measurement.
{"formula": "BaCa3Rh", "space_group": "P1", "property": "relaxed structure and formation energy", "method": {"name": "r²SCAN", "program": "dft", "known_error": "On alloys and other crystals with few anions or none in our tests, it missed measured formation enthalpies by 0.05 eV per atom and volumes by 1.5% on average. Its competing phases and elements may have used any of our builds. Put on one zero, their energies agreed within 0.13 meV per atom in nine of ten, but about one magnetic run in fifty ended in another state."}, "notes": ["A learned potential took the relaxation's first steps, and DFT finished it. No distortion of lower symmetry was looked for, except any that an order of spins or orbitals brings, so the crystal may be unstable against one.", "The hull is built from a list of measured and predicted phases of these elements, in the same method. Most of those were relaxed by a learned potential and then loosely by DFT, which in a few left the potential's cell as it was.", "In our tests the cohesive energies of 22 transition metals missed by 0.4 eV per atom on average, and a compound carries its elements' errors in proportion.", "The states at the Fermi level are averaged over about 0.1 eV.", "A label such as Ba1 counts that element's sites, in the structure's order.", "The formation energy is relative to bcc Ba, fcc Ca and fcc Rh.", "Our list of phases has no other structure of this formula, so none was compared."], "structure": {"cell": {"a": 6.994, "b": 7.814, "c": 8.025, "alpha": 65.72, "beta": 76.95, "gamma": 72.04}, "sites": [["Ba", "1a", 0, 0, 0], ["Ba", "1a", 0.4333, 0.0626, 0.2416], ["Ca", "1a", 0.4123, 0.5188, 0.3305], ["Ca", "1a", 0.4301, 0.5569, 0.7916], ["Ca", "1a", 0.4997, 0.0874, 0.7024], ["Ca", "1a", 0.8961, 0.4853, 0.0144], ["Ca", "1a", 0.9272, 0.3462, 0.5052], ["Ca", "1a", 0.9572, 0.8067, 0.5407], ["Rh", "1a", 0.1712, 0.407, 0.7061], ["Rh", "1a", 0.7416, 0.1882, 0.329]], "relaxed_in": "r²SCAN", "before_relaxation": {"source": "a calculated one from the Alexandria database", "space_group": "P1", "cell": {"a": 6.978, "b": 7.839, "c": 8.012, "alpha": 65.43, "beta": 77.24, "gamma": 71.49}, "sites": [["Ba", "1a", 0, 0, 0], ["Ba", "1a", 0.4224, 0.0653, 0.2398], ["Ca", "1a", 0.4144, 0.5189, 0.3318], ["Ca", "1a", 0.4414, 0.5562, 0.7945], ["Ca", "1a", 0.5098, 0.0825, 0.7046], ["Ca", "1a", 0.9016, 0.4915, 0.0168], ["Ca", "1a", 0.93, 0.3505, 0.5063], ["Ca", "1a", 0.9655, 0.8064, 0.5419], ["Rh", "1a", 0.1785, 0.4017, 0.7152], ["Rh", "1a", 0.7524, 0.1911, 0.3275]]}}, "values": {"formation_energy_eV_per_atom": -0.206, "energy_above_hull_meV_per_atom": 39, "cohesive_energy_eV_per_atom": 2.95, "band_gap_eV": 0.0, "states_at_fermi_level_per_eV_per_atom": 0.67, "unenhanced_sommerfeld_coefficient_mJ_per_K2_per_mol_of_atoms": 1.59, "density_g_per_cm3": 3.17, "volume_Å3_per_atom": 37.78, "magnetic_order": "none", "dimensions_of_bonding": 3, "is_polar": true, "nearest_neighbours_Å": {"Ca–Rh": 2.77, "Ba–Rh": 2.94}, "neighbours": {"Ba1": "2 Rh at 3.44 and 3.47 Å, 8 Ca at 3.68 to 4.46 Å and 2 Ba at 3.98 and 4.19 Å", "Ba2": "1 Rh at 2.94 Å, 7 Ca at 3.87 to 4.19 Å and 2 Ba at 3.98 and 4.19 Å", "Ca1": "2 Rh at 2.88 and 3.02 Å (107° apart), 7 Ca at 3.45 to 4.19 Å and 3 Ba (1 at 3.87, 1 at 4.05 and 1 at 4.25 Å)", "Ca2": "1 Rh at 2.77 Å, 9 Ca at 3.82 to 4.39 Å and 3 Ba (1 at 4.06, 1 at 4.46 and 1 at 4.56 Å)", "Ca3": "2 Rh at 2.83 and 3.01 Å (109° apart), 4 Ca at 3.45 to 3.89 Å and 4 Ba at 3.84 to 4.40 Å [2 more Ca at 4.07 to 4.23 Å]", "Ca4": "2 Rh at 2.90 and 2.93 Å (123° apart), 5 Ca at 3.61 to 3.86 Å and 3 Ba (1 at 3.68, 1 at 4.25 and 1 at 4.34 Å)", "Ca5 and Ca6": "2 Rh at 2.85 to 2.91 Å (166 to 171° apart), 5 Ca at 3.59 to 3.82 Å and 1 Ba at 3.82 to 3.94 Å", "Rh1": "6 Ca at 2.77 to 3.02 Å and 1 Ba at 3.47 Å", "Rh2": "5 Ca at 2.88 to 3.01 Å and 2 Ba at 2.94 and 3.44 Å"}, "lowest_mixture_of_other_formulas": [{"formula": "Ca3Rh", "space_group": "Pnma", "share_of_atoms": 0.467, "formation_energy_eV_per_atom": -0.305, "structure_is_by_analogy": true}, {"formula": "Ca5Rh", "space_group": "Pnma", "share_of_atoms": 0.3, "formation_energy_eV_per_atom": -0.215, "structure_is_from": "the Materials Project"}, {"formula": "Ba6Rh", "space_group": "Pnma", "share_of_atoms": 0.233, "formation_energy_eV_per_atom": -0.163, "structure_is_from": "Alexandria"}], "energy_above_that_mixture_meV_per_atom": 39}, "notes_on_the_results": {"notes": ["No moments survive from a start with parallel spins."]}, "run_times": {"relaxation_and_ground_state": ["The learned potential PET-MAD, first guess at the structure, which DFT may not use (10 atoms): 5 s on 4 vCPUs (AMD EPYC).", "r²SCAN single point, 2 runs (10 atoms): 45 s (80 k-points, light settings) and 3.8 min (36 k-points, spin-polarised) on 4 vCPUs (Intel Xeon).", "r²SCAN single point (10 atoms, 80 k-points, spin-polarised, light settings): 92 s on 16 vCPUs (Intel Xeon).", "r²SCAN relaxation, 2 runs (10 atoms): 44 s (252 k-points, 2 steps) and 1.7 min (120 k-points, 7 steps) on 16 vCPUs (Intel Xeon).", "r²SCAN single point with band energies (10 atoms, 150 k-points, bands at 314 k-points): 55 s on 16 vCPUs (Intel Xeon).", "Together these used 96 vCPU-minutes."]}}